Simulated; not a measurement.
{"formula": "Rb2VCl4F2", "space_group": "C2/m", "property": "magnetic ground state among collinear orders", "method": {"name": "r²SCAN+U+rVV10 (U = 1 eV on V)", "program": "dft", "known_error": "On oxides and halides with a U in our tests, it told rightly whether a magnet has a net moment or is an antiferromagnet in 158 of 184, missed measured ordered moments by 0.3 μB on average, and gave an order to 10 of 11 that really have none. Its competing phases and elements may have used any of our builds. Put on one zero, their energies agreed within 0.13 meV per atom in nine of ten, but about one magnetic run in fifty ended in another state."}, "notes": ["The moments are spins alone, and a site's is that within a sphere whose radius is about 0.4 of its atom's shortest bond.", "In our tests on five chlorides and bromides, the gap in r²SCAN with a U was up to 1.5 eV too narrow. We have tested no fluoride, whose gap may be several eV too narrow.", "A U can give moments to a compound with one d electron that really has none, as it does the metal SrVO₃, and VO₂, whose ions really pair."], "caution": "Some of these results are doubtful; see the notes after them.", "structure": {"cell": {"a": 8.958, "b": 9.88, "c": 6.651, "beta": 132.01}, "sites": [["Rb", "4g", 0, 0.2201, 0], ["V", "2c", 0, 0, 0.5], ["Cl", "4h", 0, 0.2383, 0.5], ["Cl", "4i", 0.2752, 0, 0.9692], ["F", "4i", 0.1622, 0, 0.4331]], "relaxed_in": "r²SCAN+U+rVV10 (U = 1 eV on V)", "starting_structure": "a calculated one, made by putting other elements into a structure from the Materials Project or the Crystallography Open Database and relaxing it with the learned potential PET-OMat"}, "values": {"magnetic_order": "antiferromagnetic", "kind_of_order_is_decided_in_this_method": true, "net_moment_μB_per_formula_unit": 0.0, "site_moments_μB": {"V": [0.74, -0.74]}, "list_of_orders": [{"order": "the ground state's order (spins opposed in all of the V–V pairs at 6.65 Å, none at 6.67 Å and all at 6.69 Å)", "energy_meV_per_magnetic_atom": -0.8}, {"order": "spins opposed in none of the V–V pairs at 6.65 Å, all at 6.67 Å and none at 6.69 Å", "energy_meV_per_magnetic_atom": -0.8}, {"order": "spins opposed in none of the V–V pairs at 6.65 Å, half at 6.67 Å and all at 6.69 Å", "energy_meV_per_magnetic_atom": -0.4}, {"order": "spins opposed in all of the V–V pairs at 6.65 Å, half at 6.67 Å and none at 6.69 Å", "energy_meV_per_magnetic_atom": -0.4}, {"order": "parallel spins", "energy_meV_per_magnetic_atom": 0}]}, "ground_state": {"method": "r²SCAN+U+rVV10", "program": "dft", "energy_above_hull_meV_per_atom": 0}, "notes_on_the_results": {"notes": ["By their coarse meshes of k-points, the list's energies can be several meV off.", "The lowest orders that were compared lie within 1 meV per magnetic atom of each other, so in this method the crystal would order only below about 10 K, if at all, unless other pairs of spins couple more strongly.", "Spins are opposed in all of the V–V pairs at 6.65 Å and in none at 6.67 Å. The spins form alternating (001) layers, 4.9 Å apart. With its spins parallel, the net moment is 1.00 μB per formula unit, which counts the spin outside the spheres too.", "This is the lowest state found from 11 collinear starts. The list's distances and energies, per V, are from rougher runs with fewer k-points, on the structure relaxed from parallel spins. With the full k-points, and relaxed only where that promised a gain, this state lies 0.8 meV per V below parallel spins. Relaxing this order promised next to no gain, so its structure is the one to which the parallel start relaxed. The list leaves out further states, from 0.0 up.", "The electrons with a U may settle in several states, and this is the lowest that a search found in this cell."]}}